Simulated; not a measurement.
{"formula": "Cu4BrCl5", "space_group": "Pmmn", "property": "relaxed structure and formation energy", "method": {"name": "r²SCAN", "program": "dft", "known_error": "On oxides and halides in our tests, it missed measured formation enthalpies by 0.07 eV per atom and volumes by 1% on average. Its competing phases and elements may have used any of our builds. Put on one zero, their energies agreed within 0.13 meV per atom in nine of ten, but about one magnetic run in fifty ended in another state."}, "notes": ["The hull is built from a list of measured and predicted phases of these elements, in the same method. Most of those were relaxed by a learned potential and then loosely by DFT, which in a few left the potential's cell as it was.", "In our tests the cohesive energies of 22 transition metals missed by 0.4 eV per atom on average, and a compound carries its elements' errors in proportion.", "A label such as Cu1 counts that element's sites, in the structure's order.", "The formation energy is relative to fcc Cu, solid Br₂ and Cl₂ molecules.", "Our list of phases has no other structure of this formula, so none was compared.", "r²SCAN binds monovalent Cu in halides too weakly against divalent Cu and the metal, by 0.3 to 0.5 eV for each Cu atom in our tests against measurement. So it makes the real CuCl, CuBr and CuI unstable, and halides with less Cu too stable.", "r²SCAN can choose the wrong magnetic order, or give one to a crystal that really has none."], "caution": "Some of these results are doubtful; see the notes after them.", "structure": {"origin_choice": 2, "cell": {"a": 7.004, "b": 10.353, "c": 5.876}, "sites": [["Cu", "4e", 0.25, 0.0106, 0.0102], ["Cu", "4f", 0.5207, 0.25, 0.5247], ["Br", "2a", 0.25, 0.25, 0.2748], ["Cl", "2b", 0.25, 0.75, 0.7385], ["Cl", "8g", 0.0015, 0.5791, 0.2247]], "relaxed_in": "r²SCAN", "before_relaxation": {"source": "a calculated one from the Alexandria database", "space_group": "Pmmn", "origin_choice": 2, "cell": {"a": 7.094, "b": 10.675, "c": 5.999}, "sites": [["Cu", "4e", 0.25, 0.0092, 0.0109], ["Cu", "4f", 0.5094, 0.25, 0.5402], ["Br", "2a", 0.25, 0.25, 0.2854], ["Cl", "2b", 0.25, 0.75, 0.6999], ["Cl", "8g", 0.0002, 0.5814, 0.214]]}}, "values": {"formation_energy_eV_per_atom": -0.651, "energy_above_hull_meV_per_atom": 16, "cohesive_energy_eV_per_atom": 2.99, "band_gap_eV": 0.1, "gap_is_direct": false, "least_direct_gap_eV": 0.18, "density_g_per_cm3": 3.99, "volume_Å3_per_atom": 21.3, "magnetic_order": "ferromagnetic", "kind_of_order_is_decided_in_this_method": true, "net_moment_μB_per_formula_unit": 2.0, "dimensions_of_bonding": 3, "is_polar": false, "nearest_neighbours_Å": {"Cu–Cl": 2.23, "Cu–Br": 2.4}, "neighbours": {"Cu1": "5 Cl (2 at 2.34, 2 at 2.35 and 1 at 3.13 Å) and 1 Br at 2.93 Å [CuCl₅Br octahedron, uneven bonds, angles 83 to 97°]", "Cu2": "3 Cl (1 at 2.23 and 2 at 2.31 Å) and 1 Br at 2.40 Å [CuCl₃Br tetrahedron, angles 98 to 119°]", "Br": "4 Cu (2 at 2.40 and 2 at 2.93 Å, the nearest two 104° apart)", "Cl1": "4 Cu (2 at 2.23 and 2 at 3.13 Å, the nearest two 92° apart)", "Cl2": "3 Cu (1 at 2.31, 1 at 2.34 and 1 at 2.35 Å)"}, "shortest_distances_of_other_pairs_Å": {"Cu–Cu": 3.21}, "lowest_mixture_of_other_formulas": [{"formula": "Cu3Cl4", "space_group": "I-42m", "share_of_atoms": 0.525, "formation_energy_eV_per_atom": -0.693, "structure_is_from": "OQMD"}, {"formula": "CuCl2", "space_group": "C2/m", "share_of_atoms": 0.3, "formation_energy_eV_per_atom": -0.755, "structure_is_from": "the Materials Project"}, {"formula": "Cu3Br4", "space_group": "P-43m", "share_of_atoms": 0.175, "formation_energy_eV_per_atom": -0.432, "structure_is_from": "OQMD"}], "energy_above_that_mixture_meV_per_atom": 16}, "notes_on_the_results": {"notes": ["DFT reaches this structure both by itself and after a learned potential has taken the relaxation's first steps. No distortion of lower symmetry was looked for, except any that an order of spins or orbitals brings, so the crystal may be unstable against one.", "Through its 1 Br and 5 Cl, Cu1 shares edges with 2 Cu, and corners with 10 Cu (Cu–Cl/Br–Cu 109 to 131°). Through its 1 Br and 3 Cl, Cu2 shares corners with 10 Cu (Cu–Cl/Br–Cu 92 to 131°).", "The relaxed crystal is itself among the listed phases, one from Alexandria.", "The band gap is indirect, from a point near k = (0, 0.35, 0) to a point near k = (0.35, 0.06, 0.5). Both edges of the gap belong to the minority spin. The least direct gap within one spin lies at a point near k = (0.2, 0, 0). Here k is in the reciprocal axes of the conventional cell.", "Without a U, the gap in r²SCAN of a compound with moments on an open d shell can be several times too narrow."]}, "run_times": {"relaxation_and_ground_state": ["The learned potential PET-MAD, first guess at the structure, which DFT may not use (20 atoms): 19 s on 4 vCPUs (AMD EPYC).", "r²SCAN single point, 12 runs (20 atoms): from 21 s (24 k-points, spin-polarised) to 64 s (48 k-points, spin-polarised, light settings) on 4 vCPUs, summing to 9.1 min.", "r²SCAN single point, 50 runs (spin-polarised): from 15 s (20 atoms, 48 k-points, light settings) to 74 s (40 atoms, 120 k-points) on 16 vCPUs, summing to 26 min.", "r²SCAN relaxation, 3 runs (spin-polarised): from 28 s (20 atoms, 48 k-points, 5 steps) to 2.5 min (40 atoms, 120 k-points, 6 steps) on 16 vCPUs (Intel Xeon), summing to 3.5 min.", "r²SCAN single point with band energies, 3 runs (20 atoms, 240 k-points, spin-polarised): from 38 s (bands at 88 k-points) to 86 s (bands at 68 k-points) on 16 vCPUs (Intel Xeon), summing to 2.7 min.", "Together these used 9.1 vCPU-hours."]}}